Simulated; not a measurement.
{"formula": "OsSb2", "space_group": "Pnnm", "property": "relaxed structure and ground state", "method": {"name": "r²SCAN", "program": "dft", "spin_orbit_shift_from": {"band gap": "r²SCAN+SOC", "formation energy": "r²SCAN+SOC"}, "in_general": "The crystal is relaxed with density functional theory in a plane-wave PAW code, using r²SCAN, a meta-GGA functional, with spin. DFT starts from a learned potential's guess (PET-MAD or PET-OMat) where that lies near the starting structure, and from the starting structure too where the guess goes far. A few collinear magnetic orders are tried wherever a moment survives, and the relaxation keeps the starting symmetry unless such an order lowers it. All this is at 0 K, for perfectly ordered crystals, without zero-point energy, spin–orbit coupling, a Hubbard U or long-range dispersion forces."}, "values": {"volume_Å3_per_atom": 21.68, "density_g_per_cm3": 11.07, "formation_energy_eV_per_atom": -0.061, "cohesive_energy_eV_per_atom": 4.46, "band_gap_eV": 0.5, "least_direct_gap_eV": 0.95, "formation_energy_with_spin_orbit_eV_per_atom": -0.047, "band_gap_with_spin_orbit_eV": 0.57, "magnetic_order": "none"}, "structure": {"cell": {"a": 5.967, "b": 6.723, "c": 3.243}, "sites": [["Os", "2a", 0, 0, 0], ["Sb", "4g", 0.1819, 0.3589, 0]], "relaxed_in": "r²SCAN", "starting_structure": "a measured one from the Crystallography Open Database", "before_relaxation": {"space_group": "Pnnm", "cell": {"a": 5.938, "b": 6.696, "c": 3.204}, "sites": [["Os", "2a", 0, 0, 0], ["Sb", "4g", 0.1804, 0.3589, 0]]}}, "measured": ["Measured at 298 K: a = 5.938 Å, b = 6.696 Å and c = 3.204 Å (Bugaris et al., Inorganic Chemistry, 2014; COD 4340967). The relaxed volume is 2.1% larger. In the measured cell, the relaxed fractional coordinates put every atom within 0.01 Å of its measured place."], "notes_on_the_results": {"notes": ["Relaxed OsSb₂: space group Pnnm, 6 atoms in the primitive cell, 21.68 Å³ per atom, 11.07 g/cm³", "Neighbours: Os has 6 Sb (2 at 2.65 and 4 at 2.67 Å) and 2 Os at 3.24 Å. Sb has 3 Os (1 at 2.65 and 2 at 2.67 Å) and 1 Sb at 2.88 Å.", "Formation energy: −0.061 eV per atom, from hcp Os (space group P6_3/mmc) and rhombohedral Sb (space group R-3m).", "Magnetism: no moments survive from a start with parallel spins.", "Band gap (r²SCAN): 0.50 eV, indirect, from the zone-boundary point k = (0.5, 0.5, 0.5) to a point near k = (0, 0, 0.25). The least direct gap is 0.95 eV, at a point near k = (0, 0.23, 0.25). Here k is in the reciprocal axes of the conventional cell.", "Band gap in r²SCAN, with spin–orbit coupling: 0.57 eV, against 0.50 eV without it. With it the least direct gap is 0.90 eV.", "In r²SCAN the coupling raises the formation energy by 0.014 eV per atom, to −0.047."]}, "run_times": {"this_calculation": ["r²SCAN single point, 4 runs (6 atoms): from 6 s (90 k-points) to 13 s (384 k-points) on 4 vCPUs (Intel Xeon), summing to 35 s.", "r²SCAN relaxation (6 atoms, 144 k-points, 8 steps): 9 s on 4 vCPUs (Intel Xeon).", "r²SCAN single point with band energies, 3 runs (6 atoms, 168 k-points): from 8 s (bands at 10 k-points) to 18 s (bands at 168 k-points) on 4 vCPUs (Intel Xeon), summing to 35 s.", "r²SCAN+SOC single point with band energies (6 atoms, 90 k-points, bands at 16 k-points): 14 s on 4 vCPUs (Intel Xeon).", "Together these used 6.2 vCPU-minutes."]}}